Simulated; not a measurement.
{"formula": "Sr9Sb3N2", "space_group": "P-3m1", "property": "relaxed structure and formation energy", "method": {"name": "r²SCAN+rVV10", "program": "dft"}, "notes": ["A learned potential took the relaxation's first steps, and DFT finished it. No distortion of lower symmetry was looked for, except any that an order of spins or orbitals brings, so the crystal may be unstable against one.", "The values with spin–orbit coupling rest on a further run, with no atom moved. All the others leave it out.", "The hull is built from a list of measured and predicted phases of these elements, in the same method. Most of those were relaxed by a learned potential and then loosely by DFT, which in a few left the potential's cell as it was.", "The states at the Fermi level are averaged over about 0.1 eV.", "A label such as Sr1 counts that element's sites, in the structure's order.", "The formation energy is relative to fcc Sr (ferromagnetic in r²SCAN+rVV10, unlike the real metal; the moments lower that metal by about 8 meV per Sr atom), rhombohedral Sb and N₂ molecules.", "Our list of phases has no other structure of this formula, so none was compared."], "structure": {"cell": {"a": 7.369, "c": 9.023}, "sites": [["Sr", "3e", 0.5, 0, 0], ["Sr", "6i", 0.1722, 0.8278, 0.3254], ["Sb", "1a", 0, 0, 0], ["Sb", "2d", "1/3", "2/3", 0.6662], ["N", "2d", "1/3", "2/3", 0.1688]], "relaxed_in": "r²SCAN+rVV10", "before_relaxation": {"source": "a calculated one from the Alexandria database", "space_group": "P-3m1", "cell": {"a": 7.45, "c": 9.122}, "sites": [["Sr", "3e", 0.5, 0, 0], ["Sr", "6i", 0.1724, 0.8276, 0.3251], ["Sb", "1a", 0, 0, 0], ["Sb", "2d", "1/3", "2/3", 0.6667], ["N", "2d", "1/3", "2/3", 0.1697]]}}, "values": {"formation_energy_eV_per_atom": -1.013, "energy_above_hull_meV_per_atom": 56, "cohesive_energy_eV_per_atom": 3.55, "band_gap_eV": 0.0, "states_at_fermi_level_per_eV_per_atom": 0.19, "unenhanced_sommerfeld_coefficient_mJ_per_K2_per_mol_of_atoms": 0.44, "density_g_per_cm3": 4.62, "volume_Å3_per_atom": 30.31, "magnetic_order": "none", "formation_energy_with_spin_orbit_eV_per_atom": -1.012, "band_gap_with_spin_orbit_eV": 0.0, "states_at_fermi_level_with_spin_orbit_per_eV_per_atom": 0.19, "dimensions_of_bonding": 3, "is_polar": false, "nearest_neighbours_Å": {"Sr–N": 2.5, "Sr–Sb": 3.67}, "neighbours": {"Sr1": "2 N at 2.62 Å (180° apart), 8 Sr (4 at 3.61 and 4 at 3.68 Å) and 4 Sb (2 at 3.68 and 2 at 3.69 Å)", "Sr2": "1 N at 2.50 Å, 4 Sr (2 at 3.56 and 2 at 3.61 Å) and 4 Sb (1 at 3.67, 2 at 3.69 and 1 at 3.70 Å)", "Sb1": "12 Sr (6 at 3.67 and 6 at 3.68 Å) [cuboctahedron]", "Sb2": "12 Sr (9 at 3.69 and 3 at 3.70 Å) [cuboctahedron]", "N": "6 Sr (3 at 2.50 and 3 at 2.62 Å) [NSr₆ octahedron]"}, "lowest_mixture_of_other_formulas": [{"formula": "Sr3SbN", "space_group": "Pm-3m", "share_of_atoms": 0.714, "formation_energy_eV_per_atom": -1.17, "structure_is_from": "the Materials Project"}, {"formula": "Sr5Sb3", "space_group": "P6_3/mcm", "share_of_atoms": 0.191, "formation_energy_eV_per_atom": -1.224, "structure_is_from": "the Materials Project"}, {"formula": "Sr", "share_of_atoms": 0.095}], "energy_above_that_mixture_meV_per_atom": 56}, "notes_on_the_results": {"notes": ["No moments survive from a start with parallel spins."], "on_the_method": {"known_error": "On compounds with a large volume per atom in our tests, it missed measured formation enthalpies by 0.06 eV per atom and volumes by 1.7% on average. Its competing phases and elements may have used any of our builds. Put on one zero, their energies agreed within 0.13 meV per atom in nine of ten, but about one magnetic run in fifty ended in another state."}}, "run_times": {"relaxation_and_ground_state": ["The learned potential PET-MAD, first guess at the structure, which DFT may not use (14 atoms): 15 s on 4 vCPUs (AMD EPYC).", "r²SCAN+rVV10 single point, 2 runs (14 atoms): 12 s (100 k-points, light settings) and 21 s (18 k-points, spin-polarised) on 4 vCPUs (AMD EPYC).", "r²SCAN+rVV10 single point, 2 runs (14 atoms): 9 s (288 k-points) and 9 s (100 k-points, spin-polarised, light settings) on 16 vCPUs (AMD EPYC).", "r²SCAN+rVV10 relaxation (14 atoms, 100 k-points, 4 steps): 11 s on 16 vCPUs (AMD EPYC).", "r²SCAN+rVV10 single point with band energies (14 atoms, 135 k-points, bands at 74 k-points): 22 s on 16 vCPUs (AMD EPYC).", "r²SCAN+rVV10 single point with density of states (14 atoms, 4×4×4 k-mesh, 8×8×8 k-mesh for the density of states): 14 s on 16 vCPUs (AMD EPYC).", "r²SCAN+rVV10+SOC single point with density of states (14 atoms, 4×4×4 k-mesh, 8×8×8 k-mesh for the density of states): 34 s on 16 vCPUs (AMD EPYC).", "Together these used 30 vCPU-minutes."]}}